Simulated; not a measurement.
{"formula": "CrMnFeSb", "space_group": "F-43m", "property": "optical response and colour of a metal", "method": {"name": "r²SCAN", "program": "dft", "known_error": "In our tests on 21 metals, its reflectance near 633 nm missed the measured one by 4 percentage points in the median, but by 19 to 28 in copper, TiN and AuAl₂, and in an earlier test by 38 in VN."}, "notes": ["The spectrum is that of independent particles, without local fields or spin–orbit coupling. The free electrons' damping isn't calculated, but taken as 0.1 eV. The transitions between bands are smeared by 0.1 eV, and their lifetimes, which would smooth peaks and dips, are left out.", "A reflectance is a flat surface's at normal incidence, and the colour is that of its mirror reflection in daylight. They and ε are means over polarisations. The film is free-standing and has that mean ε, and the sunlight is AM1.5G. The sphere is far smaller than the wavelength, and a value for a range is a mean over photon energy. The dip is the lowest clear local minimum from 390 to 750 nm, and its place is only rough.", "These are the figures of the magnetic order that is given, and can change much with that order. The plasma energy and colour can be far off if the moments are false.", "The lowest plasmon is taken as the first energy at which ε₁ rises through zero with an ε₂ under 2, or under 5 if that zero is sharp. The strongest peak of energy loss can lie far higher. Over 8 eV ε₁ often grazes zero, so the plasmon can be many eV wide, and another zero could have counted. Its energy hasn't been tested against measurement.", "The remaining notes are on the crystal's structure and ground state.", "r²SCAN puts the magnetic metals Cr, Fe and Co too low in energy beside many of their compounds, so one that has been made can seem unstable, most of all where that element is among its competing phases.", "r²SCAN can give a metal moments that are too large, or that the real one lacks, and can choose the wrong order."], "values": {"unscreened_plasma_energy_of_free_electrons_eV": 1.87, "lowest_plasmon_eV": 19.17, "interband_onset_eV": null, "reflectance_percent": {"450 nm": 50, "550 nm": 42, "633 nm": 48, "650 nm": 48}, "permittivity_at_633_nm": {"ε1": 10, "ε2": 19}, "dip_in_reflectance": {"wavelength_nm": 540, "reflectance_percent": 42}, "interband_ε2": {"0.5 eV": 21, "0.75 eV": 13, "1 eV": 11, "1.25 eV": 19, "1.5 eV": 28, "2 eV": 19, "3 eV": 22, "5 eV": 9.2}, "colour_CIELAB": {"L*": 73, "a*": 5, "b*": -4, "C*": 7}, "sunlight_absorbed_by_an_opaque_piece_percent": 51, "daylight_through_a_10_nm_film_percent": 26, "absorption_of_a_small_sphere_in_water_um2_per_um3": {"400 to 700 nm": 9.3, "700 to 1350 nm": 3.0}, "mean_interband_ε2_from_800_to_2500_nm": 18}, "structure": {"cell": {"a": 6.169}, "sites": [["Cr", "4a", 0, 0, 0], ["Mn", "4c", 0.25, 0.25, 0.25], ["Fe", "4b", 0.5, 0.5, 0.5], ["Sb", "4d", 0.75, 0.75, 0.75]], "relaxed_in": "r²SCAN", "starting_structure": "a calculated one from the Open Quantum Materials Database"}, "ground_state": {"method": "r²SCAN", "program": "dft", "energy_above_hull_meV_per_atom": 185, "magnetic_order": "ferrimagnetic"}, "notes_on_the_results": {"notes": ["The mean ε₁ first rises through zero at 0.30 eV, but with an ε₂ of 23 that is too damped to count as a plasmon. The lowest zero that is sharp, or has little loss, is the plasmon at 19.17 eV.", "Up to 8 eV, the mean ε₂ of the transitions between bands has local peaks of 21 at 0.6 eV, 28 at 1.5 eV, 23 at 3.1 eV and 11 at 6.0 eV. It is already over 1 at 0.3 eV, the lowest energy that is looked at, so no onset is given. A clear window, in which it stays under 1 just above the plasmon, is looked for only where the plasmon lies under 5 eV.", "Between 0.5 and 5 eV, a small sphere of it in water absorbs with its most prominent peak at 2.20 eV, where its cross-section for each volume is 10 μm² per μm³ and ε is 7.8 + 15i. By 5 eV that cross-section has risen further, to 49. The sphere's plasmon needs ε₁ near −3.5 and a small ε₂."]}, "run_times": {"this_property": ["r²SCAN single point with independent-particle optics (4 atoms, 15×15×15 k-mesh, 66 bands, k·p interpolation between the k-points, spin-polarised): 1.8 min on 4 vCPUs (Intel Xeon)."]}}